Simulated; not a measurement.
{"formula": "Sc4TiAl5", "space_group": "P4/mmm", "property": "Bader charges", "method": {"name": "r²SCAN, with Bader's analysis of the density", "program": "our DFT code", "known_error": "In our tests on over 100 crystals, our DFT code's and VASP's mean charges of an element differed by 0.01 e in the median, and by about 0.3 e at most, in perchlorates, where our DFT code's match a calculation with all the electrons."}, "notes": ["Sites are numbered by element in the order of the structure's list, and are given only where an element's atoms differ by 0.05 e or more.", "A Bader charge is not an oxidation state: in a salt it's usually smaller, and in an alloy it also counts how the atoms share the space.", "Our own script averages the atoms' charges, and gives any maximum of the density on a bond between two like atoms of a non-metal or metalloid to those atoms.", "Electrons between the atoms, as in an electride, count as an atom's unless the density has a maximum there.", "The remaining notes are on the crystal's structure and ground state.", "r²SCAN can give a metal moments that are too large, or that the real one lacks, and can choose the wrong order."], "caution": "The crystal's structure or ground state is in some doubt; see the notes after the results.", "structure": {"cell": {"a": 3.368, "c": 16.353}, "sites": [["Sc", "2g", 0, 0, 0.1914], ["Sc", "2g", 0, 0, 0.3969], ["Ti", "1a", 0, 0, 0], ["Al", "1d", 0.5, 0.5, 0.5], ["Al", "2h", 0.5, 0.5, 0.0859], ["Al", "2h", 0.5, 0.5, 0.294]], "relaxed_in": "r²SCAN", "starting_structure": "a calculated one from the Alexandria database"}, "values": {"mean_charges_e": {"Sc": 1.28, "Ti": 0.74, "Al": -1.17}, "charges_of_unlike_sites_e": {"Al1": -1.27, "Al2": -0.98, "Al3": -1.31}, "mean_basin_volumes_Å3": {"Sc": 12.6, "Ti": 13.6, "Al": 24.3}}, "ground_state": {"method": "r²SCAN", "program": "our DFT code", "energy_above_hull_meV_per_atom": 30, "magnetic_order": "antiferromagnetic", "kind_of_order_is_decided_in_this_method": false}, "notes_on_the_results": {"notes": ["The remaining notes are on the crystal's structure and ground state.", "The magnetic order is undecided, since the lowest states are too close to rank with confidence."]}, "run_times": {"this_property": ["Our DFT code, r²SCAN single point with Bader charges (20 atoms, 484 k-points, spin-polarised): 47 s on 16 vCPUs (AMD EPYC)."]}}